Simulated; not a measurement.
{"formula": "Ba3ScSn2O9", "space_group": "P-3m1", "property": "magnetic ground state among collinear orders", "method": {"name": "r²SCAN", "program": "dft", "known_error": "On oxides and halides that come out as metals without a U in our tests, it told rightly whether a magnet has a net moment or is an antiferromagnet in 25 of 44, and gave moments to 32 of 38 that have no magnetic order. Its competing phases and elements may have used one too. Put on one zero, their energies agreed within 0.13 meV per atom in nine of ten, but about one magnetic run in fifty ended in another state."}, "notes": ["The moments are spins alone, and a site's is that within a sphere whose radius is about 0.4 of its atom's shortest bond.", "A label such as O1 counts that element's sites, in the structure's order.", "The values with spin–orbit coupling rest on a further run, with no atom moved and the spins started along c. All the others leave it out.", "r²SCAN can give a metal moments that are too large, or that the real one lacks, and can choose the wrong order."], "caution": "Some of these results are doubtful; see the notes after them.", "structure": {"cell": {"a": 5.869, "c": 7.194}, "sites": [["Ba", "1a", 0, 0, 0], ["Ba", "2d", "1/3", "2/3", 0.3361], ["Sc", "1b", 0, 0, 0.5], ["Sn", "2d", "1/3", "2/3", 0.8329], ["O", "3e", 0.5, 0, 0], ["O", "6i", 0.1681, 0.8319, 0.6693]], "relaxed_in": "r²SCAN", "starting_structure": "a calculated one from the Alexandria database"}, "values": {"magnetic_order": "ferromagnetic", "kind_of_order_is_decided_in_this_method": false, "net_moment_μB_per_formula_unit": 1.0, "magnetisation_T": 0.054, "site_moments_μB": {"O1": 0.07, "O2": 0.13}, "spin_polarisation_at_fermi_level_percent": -91, "whole_band_gap_of_the_insulating_spin_eV": 3.72, "with_spin_orbit": {"net_spin_moment_μB_per_formula_unit": 1.0}, "without_it_on_the_same_k_points": {"net_spin_moment_μB_per_formula_unit": 1.0}, "list_of_orders": [{"order": "parallel spins", "energy_meV_per_magnetic_atom": 0}, {"order": "no moments", "energy_meV_per_magnetic_atom": 3.3}]}, "ground_state": {"method": "r²SCAN", "program": "dft", "energy_above_hull_meV_per_atom": 14}, "notes_on_the_results": {"notes": ["By their coarse meshes of k-points, the list's energies can be several meV off.", "The polarisation is averaged over about 0.1 eV, and is negative since it favours the minority spin.", "The magnetic order is undecided, since the lowest states are too close to rank with confidence. One of them has no moments, and the values are for another.", "No state is clearly lower than this one, of those found from seven collinear starts. The list's distances and energies, per O, are from rougher runs with fewer k-points, on the structure relaxed from parallel spins. With the full k-points, and relaxed only where that promised a gain, the best other state lies 2.6 meV per O higher. One rougher run, whose opposed spins are slight within the atomic spheres, ended 2.4 meV per O above parallel spins, and isn't counted among the other states.", "The ground state's Fermi level lies about 0.2 eV below a gap of about 3.4 eV, with 1 hole between them for every 15 atoms. It is a half-metal, with its gap in the majority spin. The polarisation's average reaches an edge of that gap, so the polarisation isn't a half-metal's 100% in the other spin, and the crystal may only be near one. The crystal's carriers and moments are those of holes in its anions' p bands. A functional without exact exchange spreads such holes too far, and so can a hybrid on the same symmetric structure. A real crystal would probably trap them, on single anions or in bonds between two, and not be a magnetic metal."]}}